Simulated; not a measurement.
{"formula": "Na3Ag3ZnF8", "space_group": "R-3m", "property": "band gap", "method": {"name": "HSE06, without phonons or spin–orbit coupling, but for the values that name the coupling", "program": "dft", "known_error": "In our tests on 80 compounds of Cu or Ag, HSE06 missed the measured gap by 0.35 eV on average, and was usually too narrow."}, "structure": {"cell": {"a": 6.493, "c": 17.277}, "sites": [["Na", "9d", 0.5, 0, 0.5], ["Ag", "9e", 0.5, 0, 0], ["Zn", "3b", 0, 0, 0.5], ["F", "6c", 0, 0, 0.2388], ["F", "18h", 0.1489, 0.8511, 0.567]], "relaxed_in": "r²SCAN", "starting_structure": "a calculated one from the Alexandria database"}, "values": {"band_gap_eV": 3.76, "gap_type": "direct", "valence_top_at": "Γ", "conduction_bottom_at": "Γ", "least_direct_gap_eV": 3.76, "band_gap_with_spin_orbit_eV": 3.67}, "ground_state": {"method": "r²SCAN", "program": "dft", "energy_above_hull_meV_per_atom": 21, "band_gap_eV": 2.27, "magnetic_order": "none"}, "notes_on_the_results": {"notes": ["The gap with spin–orbit coupling is HSE06's, less the 0.09 eV that the coupling takes from the gap in r²SCAN on this structure.", "The remaining notes are on the crystal's structure and ground state.", "The crystal's relaxation began in space group C2/m with 15 atoms in the primitive cell, and ended within 0.03 Å of the higher symmetry of space group R-3m."]}, "run_times": {"this_property": ["HSE06 single point with band energies (15 atoms, 48 k-points, bands at 3 k-points): 26 s on 16 vCPUs (Intel Xeon).", "r²SCAN+SOC single point with band energies (15 atoms, 48 k-points, with a search for the band edges over many further k-points): 9 s on 16 vCPUs (AMD EPYC).", "Together these used 9.3 vCPU-minutes.", "Of these, the runs added for a study of the band edges with spin–orbit coupling (methods run: r²SCAN+SOC) used 2.4 vCPU-minutes.", "A calculation may also rest on runs that weren't added for it."]}}